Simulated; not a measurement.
{"formula": "C7H7KO6S", "space_group": "P-1", "property": "electric field gradients and quadrupole couplings", "method": {"name": "r²SCAN+rVV10", "program": "dft", "known_error": "In our tests on 74 crystals, 83 quadrupole couplings of various elements lay typically 10% from the measured ones, and within 25% four times in five, though small ones can be far off."}, "notes": ["The gradients are for atoms at rest. Vzz is the tensor's principal value of largest size. A coupling is the size of eQVzz/h, for the isotope's tabulated quadrupole moment Q (Stone, IAEA, INDC(NDS)-0833, 2021). A site's number counts its element's sites in the structure's order.", "Our tests had no ²H. Where water or a CH₃, NH₃ or NH₄ group turns, a measured coupling is an average, and can be far smaller.", "The remaining notes are on the crystal's structure and ground state.", "The gap in r²SCAN+rVV10 is typically 20 to 30% too narrow, by our tests."], "caution": "Some of these results are doubtful; see the notes after them.", "values": {"sites": {"K": {"Vzz_1e21_V_per_m2": 1.49, "asymmetry": 0.18, "Vzz_axis": "at 70° to its shortest bond (to O)", "isotope": "39K", "quadrupole_coupling_size_MHz": 2.18, "highest_NQR_line_MHz": 1.1}, "H1": {"Vzz_1e21_V_per_m2": 2.86, "asymmetry": 0.07, "isotope": "2H", "quadrupole_coupling_size_MHz": 0.197, "highest_NQR_line_MHz": 0.151}, "H2": {"Vzz_1e21_V_per_m2": 2.86, "asymmetry": 0.04, "isotope": "2H", "quadrupole_coupling_size_MHz": 0.197, "highest_NQR_line_MHz": 0.15}, "H3": {"Vzz_1e21_V_per_m2": 2.87, "asymmetry": 0.04, "isotope": "2H", "quadrupole_coupling_size_MHz": 0.198, "highest_NQR_line_MHz": 0.151}, "H4": {"Vzz_1e21_V_per_m2": 2.44, "asymmetry": 0.11, "isotope": "2H", "quadrupole_coupling_size_MHz": 0.168, "highest_NQR_line_MHz": 0.131}, "H5": {"Vzz_1e21_V_per_m2": 3.47, "asymmetry": 0.11, "isotope": "2H", "quadrupole_coupling_size_MHz": 0.24, "highest_NQR_line_MHz": 0.186}, "H6": {"Vzz_1e21_V_per_m2": 2.83, "asymmetry": 0.06, "isotope": "2H", "quadrupole_coupling_size_MHz": 0.195, "highest_NQR_line_MHz": 0.149}, "H7": {"Vzz_1e21_V_per_m2": 3.85, "asymmetry": 0.09, "isotope": "2H", "quadrupole_coupling_size_MHz": 0.266, "highest_NQR_line_MHz": 0.206}, "C1": {"Vzz_1e21_V_per_m2": 2.37, "asymmetry": 0.61}, "C2": {"Vzz_1e21_V_per_m2": 3.07, "asymmetry": 0.19}, "C3": {"Vzz_1e21_V_per_m2": 3.56, "asymmetry": 0.85}, "C4": {"Vzz_1e21_V_per_m2": -2.27, "asymmetry": 0.6}, "C5": {"Vzz_1e21_V_per_m2": 3.35, "asymmetry": 0.09}, "C6": {"Vzz_1e21_V_per_m2": 3.26, "asymmetry": 0.04}, "C7": {"Vzz_1e21_V_per_m2": 2.96, "asymmetry": 0.18}, "O1": {"Vzz_1e21_V_per_m2": -14.5, "asymmetry": 0.14, "isotope": "17O", "quadrupole_coupling_size_MHz": 8.95, "highest_NQR_line_MHz": 2.68}, "O2": {"Vzz_1e21_V_per_m2": 12.1, "asymmetry": 0.12, "isotope": "17O", "quadrupole_coupling_size_MHz": 7.47, "highest_NQR_line_MHz": 2.24}, "O3": {"Vzz_1e21_V_per_m2": 12.5, "asymmetry": 0.06, "isotope": "17O", "quadrupole_coupling_size_MHz": 7.75, "highest_NQR_line_MHz": 2.32}, "O4": {"Vzz_1e21_V_per_m2": 12.7, "asymmetry": 0.22, "isotope": "17O", "quadrupole_coupling_size_MHz": 7.86, "highest_NQR_line_MHz": 2.34}, "O5": {"Vzz_1e21_V_per_m2": 12.1, "asymmetry": 0.06, "isotope": "17O", "quadrupole_coupling_size_MHz": 7.51, "highest_NQR_line_MHz": 2.25}, "O6": {"Vzz_1e21_V_per_m2": -13.1, "asymmetry": 0.88, "isotope": "17O", "quadrupole_coupling_size_MHz": 8.14, "highest_NQR_line_MHz": 2.19}, "S": {"Vzz_1e21_V_per_m2": -1.26, "asymmetry": 0.96, "isotope": "33S", "quadrupole_coupling_size_MHz": 2.12, "highest_NQR_line_MHz": 1.21}}}, "structure": {"cell": {"a": 5.941, "b": 6.537, "c": 12.358, "alpha": 92.8, "beta": 96.39, "gamma": 106.06}, "sites": [["K", "2i", 0.1013, 0.3149, 0.1086], ["H", "2i", 0.1899, 0.8581, 0.2483], ["H", "2i", 0.3358, 0.3584, 0.4679], ["H", "2i", 0.3585, 0.8747, 0.4417], ["H", "2i", 0.4066, 0.8323, 0.7132], ["H", "2i", 0.4204, 0.7381, 0.8746], ["H", "2i", 0.5081, 0.3822, 0.6636], ["H", "2i", 0.4781, 0.0114, 0.1302], ["C", "2i", 0.0208, 0.7539, 0.4981], ["C", "2i", 0.0755, 0.8082, 0.3103], ["C", "2i", 0.1172, 0.7603, 0.6147], ["C", "2i", 0.1683, 0.2651, 0.7183], ["C", "2i", 0.1696, 0.8167, 0.4186], ["C", "2i", 0.2232, 0.3157, 0.5312], ["C", "2i", 0.3187, 0.3271, 0.6397], ["O", "2i", 0.0072, 0.2959, 0.3137], ["O", "2i", 0.1511, 0.0988, 0.9062], ["O", "2i", 0.253, 0.4832, 0.907], ["O", "2i", 0.3508, 0.8314, 0.6331], ["O", "2i", 0.4639, 0.7056, 0.1406], ["O", "2i", 0.5247, 0.85, 0.8386], ["S", "2i", 0.2867, 0.2851, 0.8578]], "relaxed_in": "r²SCAN+rVV10", "starting_structure": "a measured one from the Crystallography Open Database"}, "ground_state": {"method": "r²SCAN+rVV10", "program": "dft", "energy_above_hull_meV_per_atom": 145, "magnetic_order": "none"}, "notes_on_the_results": {"notes": ["Where the asymmetry is near 1, Vzz's sign and axis say little.", "The remaining notes are on the crystal's structure and ground state.", "Its volume ends 6% smaller than in the measured structure from which it began."]}, "run_times": {"this_property": ["r²SCAN+rVV10 single point with electric field gradients (44 atoms, 100 k-points): 22 s on 16 vCPUs (AMD EPYC)."]}}